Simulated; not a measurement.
{"formula": "CuBS2", "space_group": "P2_1", "property": "electronic permittivity and Born charges", "method": {"name": "HSE06 perturbation theory, with the ions held, on the structure from r²SCAN", "program": "dft", "known_error": "In our tests of HSE06 on 19 crystals without moments, the electronic permittivity was typically 2% from the measured one, and at worst 35% too low."}, "notes": ["The indices and the reflectance, at normal incidence, hold well below the gap and above the vibrations, and the polarisability is by Clausius and Mossotti's relation. A single permittivity is a mean over directions, and the single index and the reflectance follow from the mean electronic permittivity. The principal indices are listed lowest first, and the birefringence is their spread.", "Tensors have x along a and y in the plane of a and b, and a Born tensor is that of the atom at its site's listed position, with a row for each direction of the field. An element's sites are numbered in the structure's order.", "The structure's stability wasn't tested in HSE06.", "The remaining notes are on the crystal's structure and ground state.", "r²SCAN puts Cu's and Ag's filled d levels too high, so such a compound's gap is typically 0.6 to 1.1 eV too narrow, and can close."], "caution": "Some of these results are doubtful; see the notes after them.", "values": {"electronic_permittivity": 6.82, "refractive_index": 2.61, "principal_refractive_indices": [2.5, 2.578, 2.752], "birefringence": 0.252, "reflectance_below_the_gap": 0.199, "electronic_polarisability_Å3_per_formula_unit": 9.94, "electronic_permittivity_tensor": [[6.25, 0, 0], [0, 6.65, 0], [0, 0, 7.57]], "born_charges_e": [{"site": "Cu", "mean": 0.57, "tensor": [[0.64, -0.34, 0.02], [-0.33, 0.5, 0.13], [0.18, 0.38, 0.59]]}, {"site": "B", "mean": 1.88, "tensor": [[1.04, 0.59, 0.59], [0.83, 2.01, 0.05], [0.31, 0.77, 2.58]]}, {"site": "S1", "mean": -1.27, "tensor": [[-0.75, 0.35, -0.2], [0.55, -1.69, 0.78], [-0.04, 0.58, -1.39]]}, {"site": "S2", "mean": -1.18, "tensor": [[-0.93, -0.22, -0.41], [-0.18, -0.81, -0.08], [-0.45, -0.28, -1.79]]}]}, "structure": {"cell": {"a": 3.927, "b": 4.74, "c": 6.786, "beta": 91.99}, "sites": [["Cu", "2a", 0.2232, 0, 0.1465], ["B", "2a", 0.0788, 0.1446, 0.63], ["S", "2a", 0.1968, 0.3287, 0.3977], ["S", "2a", 0.2686, 0.2554, 0.8613]], "relaxed_in": "r²SCAN", "starting_structure": "a calculated one from the Alexandria database"}, "ground_state": {"method": "r²SCAN", "program": "dft", "energy_above_hull_meV_per_atom": 68, "magnetic_order": "none"}, "notes_on_the_results": {"notes": ["Where the gap without exact exchange is narrow or closed, as it is here, HSE06's electronic permittivity can be far off.", "The remaining notes are on the crystal's structure and ground state.", "The crystal lies 68 meV per atom above another structure of this formula, one from the Materials Project in space group I-42d."]}, "run_times": {"this_property": ["HSE06 single point (8 atoms, 72 k-points): 19 s on 16 vCPUs (AMD EPYC).", "HSE06 DFPT permittivity and Born charges with their ground state (8 atoms, 72 k-points, 288-point k-mesh for the field's response in a reduced basis, 480-point k-mesh for the sum of the electric susceptibility, 18-point k-mesh for the exact exchange in that response): 14 min on 32 vCPUs (AMD EPYC).", "Together these used 7.8 vCPU-hours."]}}